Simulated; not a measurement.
{"formula": "PbZrO3", "space_group": "Cm", "property": "Bader charges", "method": {"name": "r²SCAN, with Bader's analysis of the density", "program": "our DFT code", "known_error": "In our tests on over 100 crystals, our DFT code's and VASP's mean charges of an element differed by 0.01 e in the median, and by about 0.3 e at most, in perchlorates, where our DFT code's match a calculation with all the electrons."}, "notes": ["A Bader charge is not an oxidation state: in a salt it's usually smaller, and in an alloy it also counts how the atoms share the space.", "Our own script averages the atoms' charges, and gives any maximum of the density on a bond between two like atoms of a non-metal or metalloid to those atoms.", "The values leave out spin–orbit coupling.", "The remaining notes are on the crystal's structure and ground state.", "The gap in r²SCAN is typically 20 to 30% too narrow, by our tests.", "With spin–orbit coupling a gap in r²SCAN is usually too narrow, so it needn't be nearer the real one than the gap without."], "values": {"mean_charges_e": {"Pb": 1.37, "Zr": 2.66, "O": -1.34}, "mean_basin_volumes_Å3": {"Pb": 21.4, "Zr": 10.1, "O": 13.8}}, "structure": {"cell": {"a": 8.392, "b": 8.266, "c": 4.203, "beta": 90.61}, "sites": [["Pb", "2a", 0, 0, 0], ["Pb", "2a", 0.4842, 0, 0.9489], ["Zr", "4b", 0.2134, 0.2504, 0.521], ["O", "2a", 0.1611, 0, 0.5524], ["O", "2a", 0.713, 0, 0.5792], ["O", "4b", 0.1873, 0.233, 0.0392], ["O", "4b", 0.4516, 0.2192, 0.5635]], "relaxed_in": "r²SCAN", "starting_structure": "a calculated one from the Alexandria database"}, "ground_state": {"method": "r²SCAN", "program": "our DFT code", "energy_above_hull_meV_per_atom": 38, "magnetic_order": "none"}, "run_times": {"this_property": ["Our DFT code, r²SCAN single point with Bader charges (10 atoms, 250 k-points): 26 s on 4 vCPUs (AMD EPYC)."]}}